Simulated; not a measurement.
{"subject": "Diffusion of one Ta adatom on Ru(0001) under 1.5% of biaxial tension", "series": ["Adatoms on Ru(0001) under 1.5% of biaxial tension, in which the adatom changes", "Ta adatoms on Ru(0001), under strain, in which the biaxial strain changes"], "substrate": "The cell has Ru₆₄ and one adatom, in 10.95 × 10.95 Å at 60°, and is 21.9 Å high. It was cut from the hcp crystal (a = 2.697 Å in r²SCAN+rVV10, and r²SCAN+rVV10's c/a of 1.577), with close-packed rows along x, and its lowest 32 atoms are held. The clean slab was relaxed in each semilocal method, also from one random shake, which found nothing lower by over 0.02 eV. No other reconstruction was tried, whatever the real face does.", "method": {"r²SCAN+rVV10": "Plane-wave PAW in the DFT code, with a cutoff of 450 eV (the middle of a smooth one), 3 × 3 k-points centred on Γ, Gaussian smearing of 0.15 eV extrapolated to zero, and a dipole correction. Sites and saddles were run without spin, unless a test of each found a lower magnetic state. Each site and saddle is converged to 0.03 eV/Å on DFT's own forces, and each saddle's DFT curvature along its path is negative or nearly zero, unless a doubt says otherwise. Forces had an SCF tolerance of 1e-6 eV an atom, which is looser than the default. Each energy had the default, and the program's search for lower electronic states.", "PBEsol": "Converged in the same way at its own lattice constant (-0.2%), with a cutoff of 420 eV. Its points began at r²SCAN+rVV10's, and it had no search of its own for other sites or paths.", "RPBE": "Converged in the same way at its own lattice constant (+1.4%), with a cutoff of 420 eV. Its points began at r²SCAN+rVV10's, and it had no search of its own for other sites or paths.", "search": "The learned potential PET-MAD-S v1.6.0 and then PET-OMAD-S v1.0.0, corrected to this case's 11 r²SCAN+rVV10 points, proposed the structures. From 6 unlike places it found 2 sites and traced 2 paths between sites, and 1 exchange with one surface atom, of which DFT followed the lowest if it came within about 0.6 eV of the hops. Every energy here is DFT's, but which sites a saddle joins, and the stability of each point in other directions, rest on that corrected potential. An exchange that DFT didn't follow can still end far below the adatom's lowest site.", "left_out": "The energies have no zero-point or thermal part, and no spin–orbit coupling. The cell is neutral, and the surface has no defects but those named."}, "known_errors": ["No measurement on a strained, capped, alloyed or partly covered metal was compared. Against 87 measured barriers on flat faces, mostly of metals, r²SCAN+rVV10's median error is 26% (0.08 eV), more often too high than too low, which misses our mark of 20%. Between cases that share an adatom or a substrate and differ by over 0.1 eV, it has the right order in 169 of 186 pairs, with a mean error of 47% of the mean difference. The measurements have errors too, and those of different laboratories sometimes differ severalfold. On the 67 that all three have, the median errors are 25% in r²SCAN+rVV10, 26% in PBEsol and 19% in RPBE.", "Against 26 measured adsorption energies of metal atoms, nearly all on metals, r²SCAN+rVV10's median error is 26% (0.53 eV; always guessing the measured median gives 15%), and it binds too strongly in 21. That misses our mark of 10%.", "A harder search from other starts, begun on another potential, was made for 24 random cases of this sort. It changed none of 31 barriers by over 0.03 eV, and 2 more had a value in only one of the searches. Rearranged structures are only met by chance, and it met one over 0.1 eV below the usual search's lowest in 1 of those cases. In one its lowest site was 1.6 eV (20%) higher.", "In 15 random cases on flat metals, two more layers with a finer k-mesh and more vacuum changed barriers by a mean of 0.01 eV (2% of their mean size) and at most 0.03 eV, and adsorption energies by a mean of 0.04 eV (1% or less of their mean size) and at most 0.14 eV. In 1 case the larger cell gave no barrier. In one more the two cells' lowest sites were unlike structures, 2.8 eV apart.", "In 11 random cases on flat metals, a wider cell changed barriers by a mean of 0.01 eV (3% of their mean size) and at most 0.07 eV, and adsorption energies by a mean of 0.04 eV (1% of their mean size) and at most 0.11 eV. In one more the two cells' lowest sites were unlike structures, 1.1 eV apart."], "meanings": "An adsorption energy is from the clean slab and the free atom, and is negative where the atom binds. A barrier for hopping is the highest saddle on the lowest route that was found from the adatom's lowest site to a copy of it, less that site's energy. A structure counts as rearranged, and not as a site, if an atom of the slab has left its place, or if the adatom lies over 2 Å below where it would touch the slab from above (by covalent radii).", "doubts": ["Some of these results are doubtful; see the notes after them."], "energies_eV": {"barrier for hopping, in the easiest direction": {"r²SCAN+rVV10": 0.54, "PBEsol": 0.526, "RPBE": 0.498}, "adsorption energy": {"r²SCAN+rVV10": -8.174, "PBEsol": -8.747, "RPBE": -7.316}}, "agreement_between_methods": ["The barrier for hopping spans 0.042 eV among these 3 methods, or 8% of their mean size.", "The adsorption energy spans 1.431 eV among these 3 methods, or 18% of their mean size.", "They agree on the sign of each energy that more than one of them gives."], "rates_per_second": {"about": "At 25, 100, 250 and 400 °C, for crossing one copy of that saddle from the site that its barrier counts from, by transition-state theory with no tunnelling or recrossing. Every method takes r²SCAN+rVV10's prefactors, which treat the adatom alone, on a held slab, as a quantum harmonic oscillator. The prefactors haven't been checked against measurements, and an error of 0.1 eV in a barrier changes a rate 49-fold at 25 °C and 5.6-fold at 400 °C.", "hopping, in the easiest direction": {"prefactor": "2.1e12, 2.1e12, 2.1e12, 2.1e12 (from vibrations of 2.6, 2.6 and 5.5 THz at the site, and 3.3 and 5.4 THz across the saddle)", "r²SCAN+rVV10": "1.6e3, 1.1e5, 1.3e7, 1.9e8", "PBEsol": "2.7e3, 1.6e5, 1.8e7, 2.4e8", "RPBE": "8.0e3, 3.9e5, 3.3e7, 3.9e8", "fastest_over_slowest": "5.1, 3.7, 2.5, 2.1"}}, "routes_in_r²SCAN+rVV10": {"barrier for hopping, in the easiest direction": "Routes of this height span the whole plane. On the corrected potential one of them has 2 moves, of 1.6 and 1.6 Å, and advances by (2.7, 0.0) Å."}, "sites_and_saddles_in_r²SCAN+rVV10": {"lowest site": {"place": "an hcp hollow (above an atom of the second layer)", "nearest_neighbours_A": "3 Ru at 2.39", "height_over_the_clean_slab's_outermost_atom_A": 1.75, "most_displaced_atom_of_the_slab": "Ru, by 0.14 Å", "adatom's_Bader_charge_e": 0.87, "adatom's_Hirshfeld_moment_muB": 0.0, "change_in_the_work_function_eV": -0.71, "atoms_around_the_adatom_A": "Ta 0.00 0.00 0.00; Ru 0.00 1.70 -1.68; Ru -1.47 -0.85 -1.68; Ru 1.47 -0.85 -1.68; Ru -2.75 1.59 -1.73; Ru 2.75 1.59 -1.73; Ru 0.00 -3.18 -1.73; Ru 0.00 0.00 -3.80"}, "saddle of the hop": {"energy_over_the_lowest_site_eV": 0.54, "place": "0.3 Å from a bridge", "nearest_neighbours_A": "2 Ru at 2.31, 1 Ru at 2.67", "height_over_the_clean_slab's_outermost_atom_A": 1.74, "most_displaced_atom_of_the_slab": "Ru, by 0.19 Å", "adatom's_Bader_charge_e": 0.85, "adatom's_Hirshfeld_moment_muB": 0.0, "change_in_the_work_function_eV": -0.68, "adatom's_rough_share_of_the_motion_along_the_path": 0.9, "atoms_around_the_adatom_A": "Ta 0.00 0.00 0.00; Ru 1.55 0.24 -1.69; Ru -1.55 0.24 -1.69; Ru 0.00 -2.12 -1.62; Ru 0.00 2.63 -1.68; Ru 2.74 -2.14 -1.73; Ru -2.74 -2.14 -1.73; Ru 0.00 1.03 -3.78; Ru 2.75 2.64 -1.74; Ru -2.75 2.64 -1.74"}, "other site 1": {"energy_over_the_lowest_site_eV": 0.465, "place": "an fcc hollow (above no atom of the second layer)", "nearest_neighbours_A": "3 Ru at 2.38", "height_over_the_clean_slab's_outermost_atom_A": 1.78, "most_displaced_atom_of_the_slab": "Ru, by 0.13 Å", "adatom's_Bader_charge_e": 0.88, "adatom's_Hirshfeld_moment_muB": 0.0, "change_in_the_work_function_eV": -0.69, "atoms_around_the_adatom_A": "Ta 0.00 0.00 0.00; Ru 0.00 -1.68 -1.69; Ru -1.45 0.84 -1.69; Ru 1.45 0.84 -1.69; Ru -2.75 -1.59 -1.76; Ru 2.75 -1.59 -1.76; Ru 0.00 3.17 -1.76; Ru -1.36 -0.79 -3.83; Ru 0.00 1.58 -3.83; Ru 1.37 -0.79 -3.83"}}, "clean_surface": {"work_function_eV": {"r²SCAN+rVV10": 5.08, "PBEsol": 5.12, "RPBE": 4.78}, "top_layer's_d_band_centre_from_the_Fermi_level_eV": {"r²SCAN+rVV10": {"Ru": -1.52}}}, "free_atom": {"moment_muB": {"r²SCAN+rVV10": 3.0, "PBEsol": 3.0, "RPBE": 3.0}}, "notes_on_the_results": {"doubts": ["For the other site 1, the program warned in r²SCAN+rVV10 that it couldn't rule out a lower magnetic state."]}, "run_times": ["r²SCAN+rVV10 relaxation of a bulk metal in the DFT code (2 atoms): 12 s on 8 vCPUs (AMD EPYC).", "r²SCAN+rVV10 relaxation of a clean slab (64 atoms): 827 s on 16 vCPUs (AMD EPYC).", "search for sites and paths on the learned potential PET-MAD-S v1.6.0 (65 atoms): 188 s on 8 vCPUs (AMD EPYC).", "r²SCAN+rVV10 single points that steer the search in the DFT code, 2 runs (65 atoms): 238 to 403 s each on 16 vCPUs (AMD EPYC 9755, Intel Xeon).", "search for sites and paths on the learned potential PET-OMAD-S v1.0.0, corrected to the DFT points so far, 2 runs (65 atoms): 81 to 115 s each on 8 vCPUs (AMD EPYC).", "r²SCAN+rVV10 points that settle a minimum, and its search for lower states, in the DFT code, 2 runs (65 atoms): 1,760 to 1,784 s each on 16 vCPUs (AMD EPYC, Intel Xeon).", "r²SCAN+rVV10 points that settle a saddle, and its search for lower states, in the DFT code (65 atoms): 3,425 s on 16 vCPUs (Intel Xeon).", "r²SCAN+rVV10 single point of a clean slab, with the search for lower states, in the DFT code (64 atoms): 818 s on 16 vCPUs (AMD EPYC).", "r²SCAN+rVV10 states of a free atom in the DFT code (1 atoms): 49 s on 8 vCPUs (AMD EPYC).", "r²SCAN+rVV10 single points for the adatom's vibrations in the DFT code, 2 runs (65 atoms): 258 to 434 s each on 16 vCPUs (Intel Xeon, Intel Xeon Platinum 8488C).", "PBEsol relaxation of a bulk metal in the DFT code (2 atoms): 8 s on 8 vCPUs (AMD EPYC).", "PBEsol relaxation of a clean slab, 2 runs (64 atoms): 13 to 172 s each on 16 vCPUs (AMD EPYC).", "PBEsol single point of a clean slab, with the search for lower states, in the DFT code (64 atoms): 170 s on 16 vCPUs (AMD EPYC).", "PBEsol states of a free atom in the DFT code (1 atoms): 16 s on 8 vCPUs (AMD EPYC).", "PBEsol points that settle a minimum, and its search for lower states, in the DFT code (65 atoms): 201 s on 16 vCPUs (Intel Xeon).", "PBEsol points that settle a saddle, and its search for lower states, in the DFT code (65 atoms): 309 s on 16 vCPUs (Intel Xeon).", "RPBE relaxation of a bulk metal in the DFT code (2 atoms): 8 s on 8 vCPUs (AMD EPYC).", "RPBE relaxation of a clean slab, 2 runs (64 atoms): 19 to 198 s each on 16 vCPUs (AMD EPYC).", "RPBE single point of a clean slab, with the search for lower states, in the DFT code (64 atoms): 254 s on 16 vCPUs (AMD EPYC).", "RPBE states of a free atom in the DFT code (1 atoms): 17 s on 8 vCPUs (AMD EPYC).", "RPBE points that settle a minimum, and its search for lower states, in the DFT code (65 atoms): 451 s on 16 vCPUs (Intel Xeon).", "RPBE points that settle a saddle, and its search for lower states, in the DFT code (65 atoms): 342 s on 16 vCPUs (Intel Xeon)."]}